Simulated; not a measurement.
{"formula": "Cs3RbCo2Br8", "space_group": "P-3m1", "property": "refractive index and optical absorption", "method": {"name": "r²SCAN+U+rVV10 by independent particles, moved to HSE06's gap, without excitons, local fields, phonons or spin–orbit coupling", "program": "dft", "known_error": "We have no test on magnets, and in our tests on 54 other crystals with direct gaps over 1.2 eV, it missed the refractive index measured below the gap by 3% on average."}, "notes": ["In a magnet one shift for all transitions is crude, and those within an ion's own shell, which colour many such crystals, are missing.", "The onsets share the error of HSE06's gap. In our tests on 44 magnetic insulators of 3d metals, HSE06 missed the measured gap, mostly an edge of absorption, by 0.7 eV on average, and was usually too wide.", "The remaining notes are on the crystal's structure and ground state.", "In our tests on five chlorides and bromides, the gap in r²SCAN with a U was up to 1.5 eV too narrow.", "r²SCAN+U+rVV10 can choose the wrong magnetic order, or give one to a crystal that really has none."], "caution": "Some of these results are doubtful; see the notes after them.", "values": {"refractive_index_at_long_wavelengths": 1.67, "electronic_permittivity": 2.81, "refractive_index_at_589_nm": 1.7, "refractive_index_at_589_nm_by_polarisation": {"across c": 1.69, "along c": 1.74}, "birefringence_at_long_wavelengths": 0.042, "birefringence_at_589_nm": 0.047, "abbe_number": 33, "onset_of_direct_absorption_at_1_per_μm_eV": 4.35, "onset_above_band_gap_eV": 0.11, "onset_of_direct_absorption_at_10_per_μm_eV": 4.6, "direct_absorption_at_589_nm_per_μm": 0, "efficiency_of_an_ideal_solar_cell_0.5_μm_thick_by_direct_absorption_percent": 0.0}, "structure": {"cell": {"a": 7.885, "c": 10.156}, "sites": [["Cs", "1a", 0, 0, 0], ["Cs", "2d", "1/3", "2/3", 0.3785], ["Rb", "1b", 0, 0, 0.5], ["Co", "2d", "1/3", "2/3", 0.8083], ["Br", "2d", "1/3", "2/3", 1.0408], ["Br", "6i", 0.1726, 0.8274, 0.7094]], "relaxed_in": "r²SCAN+U+rVV10 (U = 2.3 eV on Co)", "starting_structure": "a calculated one from the Alexandria database"}, "ground_state": {"method": "r²SCAN+U+rVV10", "program": "dft", "energy_above_hull_meV_per_atom": 65, "magnetic_order": "antiferromagnetic"}, "notes_on_the_results": {"notes": ["Every transition is moved up by 0.98 eV, which makes the least direct gap 4.27 eV, as in HSE06. The band gap in HSE06 is 4.24 eV, and without phonons nothing is absorbed between the two.", "The transition across r²SCAN+U+rVV10's least direct gap is forbidden or nearly so: its Kane energy 2|p|²/m is under 0.01 eV. The first transition at that point whose mean Kane energy is 1 eV or more lies 1.30 eV higher.", "Some polarisation reaches 1 per μm at 4.32 eV, and at 4.53 eV all of them do, a spread of 0.21 eV. By axis, it is first reached at 4.34 eV across c and 4.38 eV along c. In between, the strongest absorption falls back to 0.75 per μm, at 4.50 eV.", "Up to 11 eV, the mean ε₂, smoothed by 0.1 eV, has peaks of 0.81 at 4.7 eV, 0.87 at 6.5 eV, 3.4 at 7.7 eV and 3.4 at 10.3 eV.", "The order of its spins splits polarisations that the given structure makes alike, so the spread of the onsets is unsure, and the birefringence may owe something to that order.", "The remaining notes are on the crystal's structure and ground state.", "The crystal's relaxation moved far from the starting structure."]}, "run_times": {"this_property": ["HSE06 single point with band energies (28 atoms, 4 k-points, bands at 7 k-points, spin-polarised): 3.8 min on 32 vCPUs (Intel Xeon).", "r²SCAN+U+rVV10 single point with independent-particle optics (28 atoms, 72 k-points, 328 bands, k·p interpolation between the k-points, spin-polarised): 11 min on 16 vCPUs (Intel Xeon).", "r²SCAN+U+rVV10 single point with independent-particle optics (28 atoms, 72 k-points, 1 k-point for the optics, 91 empty bands, spin-polarised): 2.5 min on 16 vCPUs (Intel Xeon).", "Together these used 5.6 vCPU-hours."]}}